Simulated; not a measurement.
{"formula": "LaAg7Al5", "space_group": "Imm2", "property": "electric field gradients and quadrupole couplings", "method": {"name": "r²SCAN", "program": "dft", "known_error": "In our tests on 74 crystals, 83 quadrupole couplings of various elements lay typically 10% from the measured ones, and within 25% four times in five, though small ones can be far off."}, "notes": ["The gradients are for atoms at rest. Vzz is the tensor's principal value of largest size. A coupling is the size of eQVzz/h, for the isotope's tabulated quadrupole moment Q (Stone, IAEA, INDC(NDS)-0833, 2021). A site's number counts its element's sites in the structure's order."], "caution": "Some of these results are doubtful; see the notes after them.", "values": {"sites": {"La": {"Vzz_1e21_V_per_m2": 2.42, "asymmetry": 0.22, "isotope": "139La", "quadrupole_coupling_size_MHz": 12.1, "highest_NQR_line_MHz": 2.57}, "Ag1": {"Vzz_1e21_V_per_m2": -1.19, "asymmetry": 0.5}, "Ag2": {"Vzz_1e21_V_per_m2": 1.2, "asymmetry": 0.7}, "Ag3": {"Vzz_1e21_V_per_m2": 1.66, "asymmetry": 0.81}, "Ag4": {"Vzz_1e21_V_per_m2": 3.46, "asymmetry": 0.5}, "Ag5": {"Vzz_1e21_V_per_m2": -1.32, "asymmetry": 0.01}, "Al1": {"Vzz_1e21_V_per_m2": 0.44, "asymmetry": 0.07, "Vzz_axis": "along c", "isotope": "27Al", "quadrupole_coupling_size_MHz": 1.57, "highest_NQR_line_MHz": 0.471}, "Al2": {"Vzz_1e21_V_per_m2": 0.86, "asymmetry": 0.67, "Vzz_axis": "at 52° to its shortest bond (to Ag)", "isotope": "27Al", "quadrupole_coupling_size_MHz": 3.05, "highest_NQR_line_MHz": 0.851}}}, "structure": {"cell": {"a": 5.376, "b": 9.38, "c": 9.26}, "sites": [["La", "2a", 0, 0, 0], ["Ag", "2a", 0, 0, 0.34], ["Ag", "2a", 0, 0, 0.65], ["Ag", "2b", 0, 0.5, 0.2756], ["Ag", "4d", 0, 0.2887, 0.5048], ["Ag", "4d", 0, 0.3473, 0.9945], ["Al", "2b", 0, 0.5, 0.7279], ["Al", "8e", 0.2483, 0.2541, 0.2509]], "relaxed_in": "r²SCAN", "starting_structure": "a calculated one from the Alexandria database"}, "ground_state": {"method": "r²SCAN", "program": "dft", "energy_above_hull_meV_per_atom": 0, "magnetic_order": "none"}, "notes_on_the_results": {"notes": ["At Al1, a coarser mesh of k-points changes the gradient by 7%.", "By Löwdin's projections, Al1's p orbital along the axis of Vzz holds 0.93 electrons, and the two across it 0.79 each on average; Al2's p orbital along the axis of Vzz holds 0.92 electrons, and the two across it 0.87 each on average. These counts move charge from anions to cations, so they compare only between sites with like neighbours, and to about 0.03 electron. In our tests an imbalance of under 0.2 electron followed the gradient poorly.", "At La, Ag1, Ag2, Ag3, Ag4 and Ag5, a coarser mesh of k-points may change the gradient by up to a quarter, or by 0.04 × 10²¹ V/m² where it is small.", "Where the asymmetry is near 1, Vzz's sign and axis say little."]}, "run_times": {"this_property": ["r²SCAN single point with electric field gradients, 2 runs (13 atoms): 15 s (384 k-points) and 29 s (864 k-points) on 16 vCPUs (AMD EPYC).", "r²SCAN single point (13 atoms, 384 k-points): 24 s on 16 vCPUs (AMD EPYC).", "Together these used 18 vCPU-minutes."]}}